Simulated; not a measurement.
{"formula": "Cs4PbBr6", "space_group": "R-3c", "property": "relaxed structure and ground state", "method": {"name": "vdW-DF2", "program": "VASP 6.6.1", "in_general": "The crystal is relaxed with density functional theory in VASP, a plane-wave PAW code, using vdW-DF2, a nonlocal van der Waals functional, with spin. DFT starts from a learned potential's guess (PET-MAD or PET-OMat) where that lies near the starting structure, and from the starting structure too where the guess goes far. A few collinear magnetic orders are tried wherever a moment survives, and the relaxation keeps the starting symmetry unless such an order lowers it. All this is at 0 K, for perfectly ordered crystals, without zero-point energy, spin–orbit coupling or a Hubbard U. VASP gives the energies, forces and stresses, and our own optimiser moves the atoms and the cell, with the stress corrected for the finite cutoff.", "caveats": ["Spin–orbit coupling, which is left out, may narrow this gap. In our tests on 186 insulators with lead, pooled over methods from PBE and r²SCAN to hybrids and G₀W₀, it took 0.3 eV off the gap in the median, and up to 1.4."]}, "structure": {"cell": {"a": 14.044, "c": 17.705}, "sites": [["Cs", "6a", 0, 0, 0.25], ["Cs", "18e", 0.3766, 0, 0.25], ["Pb", "6b", 0, 0, 0], ["Br", "36f", 0.0307, 0.1956, 0.3969]], "relaxed_in": "vdW-DF2", "starting_structure": "a measured one from the Crystallography Open Database", "before_relaxation": {"space_group": "R-3c", "cell": {"a": 13.722, "c": 17.299}, "sites": [["Cs", "6a", 0, 0, 0.25], ["Cs", "18e", 0.3751, 0, 0.25], ["Pb", "6b", 0, 0, 0], ["Br", "36f", 0.029, 0.1926, 0.3985]]}}, "values": {"volume_Å3_per_atom": 45.82, "density_g_per_cm3": 4.01, "formation_energy_eV_per_atom": -1.714, "band_gap_eV": 3.71, "least_direct_gap_eV": 3.71, "magnetic_order": "none"}, "measured": ["Measured at an unlisted temperature: a = 13.722 Å and c = 17.299 Å (Chemistry of Materials, 2017; COD 4002857). The relaxed volume is 7.2% larger. In the measured cell, the relaxed fractional coordinates put every atom within 0.05 Å of its measured place."], "notes_on_the_results": {"notes": ["Relaxed Cs₄PbBr₆: space group R-3c, 22 atoms in the primitive cell, 45.82 Å³ per atom, 4.01 g/cm³", "Neighbours: Cs1 has 6 Br at 3.65 Å [distorted CsBr₆ trigonal prism]. Cs2 has 8 Br (4 at 3.78, 2 at 3.81 and 2 at 3.92 Å). Pb has 6 Br at 3.14 Å [PbBr₆ octahedron]. Br has 1 Pb at 3.14 Å and 5 Cs at 3.65 to 3.92 Å.", "Formation energy: −1.714 eV per atom, from bcc Cs (space group Im-3m), fcc Pb (space group Fm-3m) and solid Br₂ (space group Cmce).", "Magnetism: no moments survive from a start with parallel spins.", "Band gap (vdW-DF2): 3.71 eV, direct, at Γ. Spin–orbit coupling, which is left out, may narrow this gap. In our tests on 186 insulators with lead, pooled over methods from PBE and r²SCAN to hybrids and G₀W₀, it took 0.3 eV off the gap in the median, and up to 1.4."]}, "run_times": {"this_calculation": ["The learned potential PET-MAD, first guess at the structure, which DFT may not use (22 atoms): 13 s on 4 vCPUs (AMD EPYC).", "VASP, vdW-DF2 single point (22 atoms, 9 k-points, spin-polarised, light settings): 82 s on 32 vCPUs (AMD EPYC).", "The learned potential PET-OMat, finite-difference Hessian to precondition DFT's relaxation, 2 runs (22 atoms): 12 to 13 s each on 4 vCPUs (AMD EPYC).", "VASP, vdW-DF2 relaxation, 2 runs (22 atoms): 4.3 min (9 k-points, 5 steps) and 5.0 min (3×3×3 k-mesh, 3 steps) on 32 vCPUs (AMD EPYC).", "VASP, vdW-DF2 single point with band energies (22 atoms, 3×3×3 k-mesh, bands at 41 k-points): 5.9 min on 32 vCPUs (AMD EPYC).", "Together these used 8.9 vCPU-hours."]}}